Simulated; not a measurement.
{"what": "the F 1s, Si 2p, In 3d and O 1s XPS lines at a defect", "defect": "a vacancy of O", "passivant": "F", "place": "0.4 Å into the amorphous SiO₂ from interface 1, amorphous InGaZnO₄ under amorphous SiO₂", "stack": "amorphous SiO₂ on amorphous InGaZnO₄ (model 2)", "series": ["XPS lines: the passivants of one O vacancy (at O241, a vacancy of O) in a stack of amorphous SiO₂ on amorphous InGaZnO₄ (model 2), by the passivant"], "model": "The clean cell has 245 atoms and is 11.0 × 11.0 Å in the plane. It repeats 14 Å of amorphous InGaZnO₄ and 13 Å of amorphous SiO₂, with no vacuum. The periodic stack has 14 Å of amorphous InGaZnO₄ and 13 Å of amorphous SiO₂, with two abrupt interfaces and no hydrogen. Both glasses were melted and quenched together, with walls to keep their cations from mixing, on the learned potential NEP89, and then annealed on the learned potential PET-MAD, while a restraint kept the layers from polarising along the normal. This one was chosen from 8 that r²SCAN relaxed, by their energies, gaps, built-in fields and odd coordinations. r²SCAN aged it by keeping whichever of 280 local disturbances lowered it, and relaxed its atoms and its period at a fixed area. It is one model of many possible local structures.", "method": "XPS binding energies by ΔSCF in VASP 6.6.1, with plane waves to 420 eV and PAW potentials, in the screened hybrid HSE06, the meta-GGA r²SCAN and the GGA PBEsol, each self-consistent. A binding energy is the total energy with one core electron taken from one atom, less the ground state's, with the atoms held. The valence electrons relax about the hole. The hole is spherical and has no spin, and the other core electrons are frozen, so there are no multiplets, spin–orbit splittings, satellites or widths. The structures were relaxed beforehand in our DFT code's HSE06. The runs have the one k-point (¼, ¼, ¼). The electron leaves the cell, and the hole's periodic images are removed by this study's own solution of Komsa and Pasquarello's model, with the layers' calculated optical permittivities. That leaves a lone hole at its nearest interface, with the thick layer on each side going on for ever, and with any layer of under 8.5 Å between them as it is. No layer has free carriers. The defect has the lowest form that a search found near its site, from starts that were built by rule or proposed by learned potentials. It's named as it was built, and its bonds show what it became. Only a few of the added and near atoms have a hole. Most near ones were picked for a bond to an added atom or for the largest change of their potential in our DFT code, so they aren't typical. Each charge has the spin that a search for lower electronic states found in our DFT code, and keeps it with the hole. Of the charges that stayed at the defect, those given are up to three that HSE06 has lowest as the Fermi level crosses the upper half of the gap of amorphous InGaZnO₄, with the one at its top, and the neutral one of a bare O vacancy. None under −4 was tried, and those over +4 only for some impurities and added protons. The defect's own images are removed by that model too, with static permittivities, and its cell is lined up with the clean stack at the far atoms. The PAW files are F, Ga_d, In_d, O, Si_GW and Zn. VASP's warning from BRMIX comes once, as a charged cell's run starts from neutral atoms' densities, and is harmless there. Where mixing didn't settle, a run went on by direct minimisation, and any error from FEXCP is that first try's.", "known_errors": "Against measurements, this study's HSE06 values (r²SCAN's at metals) were off on average by 0.32 eV (28.4%) in 55 shifts of atoms at interfaces or defects (with the right sign in 50 of the 51 of 0.3 eV or more), 0.33 eV (12.1%) in 16 shifts between layers (with the right sign in 16 of the 16 of 0.3 eV or more) and 0.42 eV (42% of a typical shift of 1 eV) in 38 lines counted from another element's or from a metal's Fermi level. Our marks are 25% with nine right signs in ten for each of the first two groups, and 0.5 eV for the third. By those, the first misses. Without GeO₂'s values, whose miss led us to change Ge's PAW file, the first group was 0.29 eV (26.6%) off, and the first misses. 49 more measured values have no calculated one. A measured peak's assignment to a bonding is itself often inferred, and some were measured on another shell, as Ga's and Ge's 3d. Of the shifts in the first two groups, Si's 36 were 0.20 eV (10.8%) off; In's 2 were 0.20 eV (41%) off, too small; O's 12 were 0.50 eV (32.1%) off. As a test of the frozen core, HSE06's shifts between gas molecules were set against all-electron ΔSCF in PySCF: F 1s was, on average over 9 shifts, 0.05 eV (3%) off, mostly too large; Si 2p was, on average over 5 shifts, 0.26 eV (12%) too large; In 3d was, in one shift, within 0.01 eV (1%); O 1s was, on average over 15 shifts, 0.02 eV (1%) off. In r²SCAN, a cell of twice the area moved six shifts in three clean stacks by up to 0.04 eV (4% of a shift of 1 eV), and a 4 × 4 mesh of k-points by up to 0.01. A shift between two layers includes this model's interface dipole. Its error can only be judged from the band offsets, which have the functional's own error too. In our DFT code's HSE06 its barrier for holes from amorphous InGaZnO₄ into amorphous SiO₂, as a mean over its interfaces, is 0.48 eV (30%) under one laboratory's measurement. Over this study's defects the size checks average 0.02, 0.03 and 0.07 eV at charges 0, ±1 and ±2 (about 9, 3 and 6% of the initial-state changes), though far-reaching forms have none. At ±3 and ±4, where few have one, the correction for the defect's images averages 0.4 eV (25%). No higher charge has one, so those are the least sure. ", "notes": ["With the defect in charge +1, 14 bonds beyond the defect's own atoms have formed or broken, so the changes include a rearrangement of the stack."], "conventions": "A shift is positive where the binding energy is higher, and counts from a layer's mean line in the clean stack: Si 2p from that of the amorphous SiO₂ and In 3d and O 1s from that of the amorphous InGaZnO₄. A mean line is that of the layer's regular inner atoms, with their mean initial state and the mean screening of up to three of them. A shift's initial-state part is that of the core's Kohn–Sham level in the ground state, and its final-state part is the rest, which comes from how the hole is screened. Each binding energy is calculated as a difference from the same line in a gas, and put on an absolute scale by the measured F 1s at 694.23 eV in HF (as given in Huang, J. Chem. Theory Comput., 20, 7990, 2024), Si 2p at 107.3 eV in SiH₄ (as given in Ozaki, arXiv:1607.05544, 2016) and O 1s at 539.9 eV in H₂O (as given in Huang, J. Chem. Theory Comput., 20, 7990, 2024). A shift uses no measured value. The valence edge of amorphous InGaZnO₄ is its bulk's, at the layer's middle in the clean stack, in each functional's own bands, and a crystal's includes spin–orbit coupling. Its distance from this cell's last filled level is our DFT code's, with r²SCAN's for PBEsol. A measurement from the Fermi level is higher by that level's height over the edge. An IAO charge is an atom's charge in our DFT code's intrinsic atomic orbitals, in HSE06, without the hole. Atoms keep their numbers in the clean stack. A depth counts from the plane that divides two layers, which an interface's own atoms can lie on either side of. Interface 1 is amorphous InGaZnO₄ under amorphous SiO₂. Interface 2 is amorphous InGaZnO₄ over amorphous SiO₂. Added atoms follow the last. A change is an atom's binding energy with the defect, less its own in the clean stack. Places in Å count from the defect's centre, with z across the layers.", "mean_lines_of_the_clean_stack": [{"line": "In 3d", "layer": "amorphous InGaZnO₄", "inner_atoms": 8, "of_which_a_hole_counts_in_the_mean": 3, "shift_eV": "the zero", "In 3d binding energy from the valence edge of amorphous InGaZnO₄, less that of gaseous InCl₃ from the vacuum, eV": {"HSE06": -10.94, "r²SCAN": -10.19, "PBEsol": -9.98}, "standard_deviation_of_their_initial_state_shifts_in_PBEsol_eV": 0.25, "slope_of_the_layer's_initial_state_shifts_along_z_in_PBEsol_eV_per_nm": -0.07, "part of the line that is screening by the other layers, in the continuum model, eV": 0.05}, {"line": "O 1s", "layer": "amorphous InGaZnO₄", "inner_atoms": 46, "of_which_a_hole_counts_in_the_mean": 3, "shift_eV": "the zero", "O 1s binding energy from the valence edge of amorphous InGaZnO₄, eV": {"HSE06": 527.93, "r²SCAN": 528.75, "PBEsol": 529.07}, "standard_deviation_of_their_initial_state_shifts_in_PBEsol_eV": 0.33, "slope_of_the_layer's_initial_state_shifts_along_z_in_PBEsol_eV_per_nm": -0.07, "part of the line that is screening by the other layers, in the continuum model, eV": 0.04}, {"line": "Si 2p", "layer": "amorphous SiO₂", "inner_atoms": 18, "of_which_a_hole_counts_in_the_mean": 3, "shift_eV": "the zero", "Si 2p binding energy from the valence edge of amorphous InGaZnO₄, eV": {"HSE06": 100.71, "r²SCAN": 101.47, "PBEsol": 101.47}, "standard_deviation_of_their_initial_state_shifts_in_PBEsol_eV": 0.28, "slope_of_the_layer's_initial_state_shifts_along_z_in_PBEsol_eV_per_nm": -0.48, "part of the line that is screening by the other layers, in the continuum model, eV": -0.09}, {"line": "O 1s", "layer": "amorphous SiO₂", "inner_atoms": 34, "of_which_a_hole_counts_in_the_mean": 3, "shift_eV": {"HSE06": 1.82, "r²SCAN": 1.83, "PBEsol": 1.73}, "O 1s binding energy from the valence edge of amorphous InGaZnO₄, eV": {"HSE06": 529.75, "r²SCAN": 530.58, "PBEsol": 530.8}, "standard_deviation_of_their_initial_state_shifts_in_PBEsol_eV": 0.21, "slope_of_the_layer's_initial_state_shifts_along_z_in_PBEsol_eV_per_nm": -0.48, "part of the line that is screening by the other layers, in the continuum model, eV": -0.09}], "the_same_atoms_in_the_clean_stack": [{"atom": "Si144", "place": "1.7 Å into the amorphous SiO₂ from interface 1", "bonds_angstrom": {"O243": 1.591, "O195": 1.619, "O184": 1.619, "O241": 1.646}, "iao_charge": 1.8, "Si 2p shift, eV": {"HSE06": 0.17, "r²SCAN": 0.15, "PBEsol": 0.1}, "parts_of_PBEsol's_shift_eV": {"initial_state": 0.32, "final_state": -0.22}}, {"atom": "In33", "place": "1.3 Å into the amorphous InGaZnO₄ from interface 1", "bonds_angstrom": {"O106": 2.097, "O122": 2.111, "O79": 2.151, "O241": 2.169, "O78": 2.19, "O186": 2.351}, "iao_charge": 1.25, "In 3d shift, eV": {"HSE06": 0.2, "r²SCAN": 0.19, "PBEsol": 0.19}, "parts_of_PBEsol's_shift_eV": {"initial_state": -0.03, "final_state": 0.22}}, {"atom": "O207", "place": "2.1 Å into the amorphous SiO₂ from interface 1", "bonds_angstrom": {"Si153": 1.669, "Si168": 1.726, "In28": 2.22}, "bond_angles_degrees": [111, 120, 128], "iao_charge": -0.87, "O 1s shift, eV": {"HSE06": 2.83, "r²SCAN": 2.8, "PBEsol": 2.62}, "parts_of_PBEsol's_shift_eV": {"initial_state": 1.39, "final_state": 1.23}}], "with_the_defect": [{"charge": "+1", "net_spin_moment_mu_B": 0, "Fermi levels at which our DFT code's HSE06 has it lowest of the charges that stayed at the defect, in eV over the valence edge of amorphous InGaZnO₄ where that layer comes nearest, in a gap of 2.62 eV": [0.0, 2.62], "place": "0.5 Å into the amorphous SiO₂ from interface 1", "new_bonds_angstrom": {"In28–O76": 2.21, "In28–O134": 2.16, "In28–O204": 2.25, "In28–O233": 2.29, "In33–F246": 2.3, "In36–O192": 2.14, "Zn56–O77": 2.12, "Zn59–O89": 2.11, "Zn59–O131": 2.04, "Si144–F246": 1.64}, "broken_bonds_angstrom": {"In28–O113": 3.47, "In28–O207": 3.61, "In34–O192": 3.32, "Zn56–O233": 3.34, "Zn59–O86": 3.11, "Zn59–O109": 2.8}, "atoms_with_a_hole": [{"atom": "F246", "which": "added", "place": "0.5 Å into the amorphous SiO₂ from interface 1", "bonds_angstrom": {"Si144": 1.64, "In33": 2.298}, "bond_angles_degrees": [130], "iao_charge": -0.5, "F 1s binding energy from the valence edge of amorphous InGaZnO₄, eV": {"HSE06": 685.43, "r²SCAN": 686.25, "PBEsol": 686.19}}, {"atom": "Si144", "which": "bonded to the added F", "place": "1.7 Å into the amorphous SiO₂ from interface 1", "bonds_angstrom": {"O195": 1.586, "O184": 1.594, "O243": 1.595, "F246": 1.64}, "iao_charge": 1.89, "Si 2p shift, eV": {"HSE06": 1.23, "r²SCAN": 1.17, "PBEsol": 1.05}, "parts_of_PBEsol's_shift_eV": {"initial_state": 1.09, "final_state": -0.04}, "change_eV": {"HSE06": 1.05, "r²SCAN": 1.03, "PBEsol": 0.95}, "parts_of_PBEsol's_change_eV": {"initial_state": 0.77, "final_state": 0.18}}, {"atom": "In33", "which": "bonded to the added F", "place": "1.3 Å into the amorphous InGaZnO₄ from interface 1", "bonds_angstrom": {"O106": 2.043, "O122": 2.102, "O79": 2.128, "O78": 2.135, "F246": 2.298, "O186": 2.435}, "iao_charge": 1.3, "In 3d shift, eV": {"HSE06": 0.96, "r²SCAN": 0.91, "PBEsol": 0.83}, "parts_of_PBEsol's_shift_eV": {"initial_state": 0.65, "final_state": 0.18}, "change_eV": {"HSE06": 0.77, "r²SCAN": 0.72, "PBEsol": 0.65}, "parts_of_PBEsol's_change_eV": {"initial_state": 0.67, "final_state": -0.02}}, {"atom": "O207", "which": "3.1 Å from the defect's centre", "place": "2.3 Å into the amorphous SiO₂ from interface 1", "bonds_angstrom": {"Si153": 1.611, "Si168": 1.624}, "bond_angles_degrees": [138], "iao_charge": -0.92, "O 1s shift, eV": {"HSE06": 2.39, "r²SCAN": 2.38, "PBEsol": 2.21}, "parts_of_PBEsol's_shift_eV": {"initial_state": 0.46, "final_state": 1.75}, "change_eV": {"HSE06": -0.44, "r²SCAN": -0.42, "PBEsol": -0.42}, "parts_of_PBEsol's_change_eV": {"initial_state": -0.93, "final_state": 0.51}}], "near_atoms_angstrom": {"F246": [0.0, 0.0, 0.0], "Si144": [-0.23, 1.06, 1.24], "In33": [1.4, 0.11, -1.82], "O243": [1.07, 1.99, 1.18], "O195": [-0.37, 0.15, 2.53], "O184": [-1.59, 1.82, 0.92], "O78": [-0.05, 1.48, -2.58], "O79": [2.8, 1.17, -0.61], "O207": [-1.56, -2.07, 1.78], "O186": [2.52, -1.75, -0.72], "Si174": [2.63, 1.58, 0.96], "O106": [0.66, -1.5, -2.83], "Si153": [-0.66, -1.39, 2.93], "O210": [2.89, 0.42, 2.05], "O113": [-2.57, -0.44, -2.51], "O180": [-3.6, 0.22, 0.62], "Si151": [-3.07, 1.46, 1.52]}, "PBEsol's initial-state changes of the near atoms' lines, with no hole, eV": {"Si144 2p": 0.77, "In33 3d": 0.67, "O243 1s": 0.6, "O195 1s": 0.23, "O184 1s": 0.52, "O78 1s": 0.41, "O79 1s": 0.73, "O207 1s": -0.93, "O186 1s": 0.37, "Si174 2p": 0.56, "O106 1s": 0.45, "Si153 2p": -0.11, "O210 1s": 0.83, "O113 1s": -0.29, "O180 1s": 0.25, "Si151 2p": 0.4}}], "agreement_of_the_functionals_on_the_changes": {"margin": 0.1, "all methods": {"on_each_atom's_sign": {"agree": 3, "disagree": 0}, "on_each_pair's_order": {"agree": 3, "disagree": 0}}, "r²SCAN against HSE06": {"on_each_atom's_sign": {"agree": 3, "disagree": 0}, "on_each_pair's_order": {"agree": 3, "disagree": 0}, "mean_difference": -0.0167, "mean_absolute_difference_as_percent_of_the_mean_size": 4.0, "mean_absolute_difference_in_changes_between_atoms_as_percent_of_their_mean_size": 4.7}, "PBEsol against HSE06": {"on_each_atom's_sign": {"agree": 3, "disagree": 0}, "on_each_pair's_order": {"agree": 3, "disagree": 0}, "mean_difference": -0.0667, "mean_absolute_difference_as_percent_of_the_mean_size": 10.6, "mean_absolute_difference_in_changes_between_atoms_as_percent_of_their_mean_size": 9.4}}, "median minutes for one hole on 32 CPUs, with each functional starting from the last one's orbitals": {"PBEsol": 7.1, "r²SCAN": 6.7, "HSE06": 70.2}, "run_times": ["single points of the ground state in VASP, in PBEsol, then r²SCAN, then HSE06, 2 runs (245 atoms): 4,567 to 6,457 s each on 32 vCPUs (AMD EPYC).", "single points with a core hole in VASP, in PBEsol, then r²SCAN, then HSE06, 19 runs (245 atoms): 3,062 to 6,563 s each on 32 vCPUs (AMD EPYC, Intel Xeon)."]}